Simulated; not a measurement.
{"formula": "Sr2SiO4", "space_group": "P2_1/m", "property": "elastic stiffness", "method": {"name": "r²SCAN, from the stresses under strains of about 1% with the atoms relaxed, at 0 K", "program": "dft", "known_error": "In our tests of r²SCAN on semiconductors and insulators without moments, the bulk modulus was typically 6% from the measured one (167 crystals), and the shear modulus 4%, mostly too high (57)."}, "notes": ["The constants are the independent ones, in Voigt's notation, with x along a and y in the plane of a and b.", "The first three moduli are a polycrystal's, as Hill's means of Reuss's and Voigt's bounds, and they give the sound speeds and the Debye temperature. The hydrostatic bulk modulus is a single crystal's, in the limit of zero pressure. The minimum conductivity is Cahill's estimate of what vibrations alone would carry in the same solid fully disordered, at high temperature, and isn't the crystal's.", "An elastically stable crystal can still have unstable vibrations.", "The remaining notes are on the crystal's structure and ground state.", "The gap in r²SCAN is typically 20 to 30% too narrow, by our tests."], "caution": "The crystal's structure or ground state is in some doubt; see the notes after the results.", "structure": {"cell": {"a": 5.542, "b": 5.695, "c": 6.951, "beta": 109.13}, "sites": [["Sr", "2e", 0.1879, 0.25, 0.027], ["Sr", "2e", 0.2982, 0.25, 0.5721], ["Si", "2e", 0.7625, 0.25, 0.2073], ["O", "2e", 0.5642, 0.25, 0.3374], ["O", "2e", 0.6141, 0.25, 0.9604], ["O", "4f", 0.0461, 0.5232, 0.7361]], "relaxed_in": "r²SCAN", "starting_structure": "a calculated one from the Alexandria database"}, "values": {"bulk_modulus_GPa": 67.6, "shear_modulus_GPa": 28.1, "young_modulus_GPa": 74.1, "poisson_ratio": 0.32, "elastically_stable": true, "elastic_constants_GPa": {"C11": 124, "C12": 37.4, "C13": 63.1, "C22": 92.9, "C23": 50.4, "C33": 125, "C44": 28.8, "C55": 44.5, "C66": 19.5, "C15": -31.6, "C25": -1.2, "C35": -16.8, "C46": -9.6}, "density_g_per_cm3": 4.28, "hydrostatic_bulk_modulus_GPa": 63.7, "bulk_modulus_bounds_GPa": [63.7, 71.6], "shear_modulus_bounds_GPa": [24.9, 31.3], "universal_anisotropy_index": 1.4, "bulk_over_shear_modulus": 2.4, "young_moduli_along_x_y_z_GPa": [76.7, 69.1, 80.8], "linear_compressibilities_along_x_y_z_per_TPa": [5.85, 6.85, 3.01], "longitudinal_sound_speed_km_per_s": 4.95, "transverse_sound_speed_km_per_s": 2.56, "mean_sound_speed_km_per_s": 2.87, "debye_temperature_K": 348, "minimum_lattice_thermal_conductivity_W_per_m_K": 0.93}, "measured": ["Measured on Sr2SiO4 (phase not stated): density 4.5 g/cm³.", "Measured on Sr2SiO4 (orthorhombic, Pnma): density 4.5 g/cm³ (298 K)."], "ground_state": {"method": "r²SCAN", "program": "dft", "energy_above_hull_meV_per_atom": 72, "magnetic_order": "none"}, "notes_on_the_results": {"notes": ["The remaining notes are on the crystal's structure and ground state.", "The crystal lies 72 meV per atom above another structure of this formula, one from the Materials Project in space group P2_1/c."]}, "run_times": {"this_property": ["r²SCAN relaxation in a fixed cell for the elastic constants, 9 runs (14 atoms, 96 k-points): from 9 s (2 steps) to 15 s (5 steps) on 16 vCPUs, summing to 1.9 min."]}}